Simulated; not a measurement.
{"formula": "PdIrF6", "space_group": "R-3", "property": "dielectric response", "method": {"name": "r²SCAN finite displacements for the vibrations and the Born charges, by forces and Berry phases, and HSE06 perturbation theory for the electronic permittivity, at 0 K, in its magnetic order and averaged over that order's domains", "program": "dft", "known_error": "In our tests of this method on magnetic insulators in which HSE06 gave a value, most of them with a U, the electronic permittivity was typically 5% from the measured one (12 crystals, whose mean errors reached 10%), and the static one typically 7% (15, many measured at room temperature, whose mean errors reached 21%), but no tested crystal had a moment on a 4d or 5d metal."}, "notes": ["Perturbation theory here doesn't take r²SCAN with spin, so the electronic permittivity is HSE06's, on the same structure.", "The indices and the reflectance, at normal incidence, hold well below the gap and above the vibrations, and the polarisability is by Clausius and Mossotti's relation. A single permittivity is a mean over directions, and the single index and the reflectance follow from the mean electronic permittivity. The principal indices are listed lowest first, and the birefringence is their spread.", "Tensors have x along a and y in the plane of a and b, and a Born tensor is that of the atom at its site's listed position, with a row for each direction of the field.", "The listed frequencies are harmonic, at Γ and transverse, with each degenerate set given once. Stability away from Γ wasn't calculated.", "The remaining notes are on the crystal's structure and ground state.", "The ground state's two gaps alone don't show whether spin–orbit coupling has inverted the bands.", "The magnetic orders were compared without spin–orbit coupling, which is strong on Ir, and can change which is lowest.", "r²SCAN can choose the wrong magnetic order, or give one to a crystal that really has none."], "caution": "Some of these results are doubtful; see the notes after them.", "structure": {"cell": {"a": 5.049, "c": 14.316}, "sites": [["Pd", "3a", 0, 0, 0], ["Ir", "3b", 0, 0, 0.5], ["F", "18f", -0.0168, 0.3441, 0.9128]], "relaxed_in": "r²SCAN", "starting_structure": "a calculated one from the Open Quantum Materials Database"}, "values": {"static_permittivity": 5.34, "electronic_permittivity": 3.33, "ionic_permittivity": 2.0, "refractive_index": 1.83, "principal_refractive_indices": [1.8, 1.8, 1.876], "birefringence": 0.077, "reflectance_below_the_gap": 0.085, "electronic_polarisability_Å3_per_formula_unit": 11.0, "static_permittivity_tensor": [[4.91, 0, 0], [0, 4.91, 0], [0, 0, 6.19]], "electronic_permittivity_tensor": [[3.24, 0, 0], [0, 3.24, 0], [0, 0, 3.52]], "born_charges_e": [{"site": "Pd", "mean": 2.69, "tensor": [[2.48, -0.21, 0], [0.21, 2.48, 0], [0, 0, 3.1]]}, {"site": "Ir", "mean": 3.44, "tensor": [[3.22, 0.95, 0], [-0.95, 3.22, 0], [0, 0, 3.87]]}, {"site": "F", "mean": -1.02, "tensor": [[-1.46, 0.12, -0.91], [0.37, -0.44, 0.38], [-0.91, 0.14, -1.16]]}], "infrared_active_frequencies_cm-1": [164, 168, 203, 238, 349, 358, 548, 554], "permittivity_that_each_adds": [0.41, 0.44, 0.01, 0.03, 0.05, 0.08, 0.61, 0.37], "other_optical_frequencies_cm-1": [129, 200, 256, 266, 475, 578], "highest_polar_longitudinal_frequency_cm-1": 640}, "ground_state": {"method": "r²SCAN", "program": "dft", "energy_above_hull_meV_per_atom": 0, "magnetic_order": "antiferromagnetic", "kind_of_order_is_decided_in_this_method": false}, "notes_on_the_results": {"notes": ["Of the 2.00 that the ions add to the mean permittivity, 0.61 comes from the vibration at 548 cm⁻¹ (kinetic energy 84% F and 15% Ir), 0.44 from that at 168 cm⁻¹ (65% Pd, 23% F and 13% Ir) and 0.41 from that at 164 cm⁻¹ (59% Pd, 23% F and 18% Ir). The polar vibrations' mean frequency, weighted by what each adds and taken over inverse squares, is 236 cm⁻¹.", "The lowest optical vibration's kinetic energy is 100% F, and the highest one's 100% F.", "Spin–orbit coupling may invert the bands, and these values, which leave it out, could then be far off.", "Where the gap without exact exchange is narrow or closed, as it is here, HSE06's electronic permittivity can be far off.", "Whether it has a gap depends on its magnetic state, since it is a metal in at least one other that was tried.", "The structure's symmetry forbids piezoelectricity.", "For comparison, the crystal was relaxed again and calculated wholly in PBEsol, with a U of 2.5 eV on Ir and 3.5 eV on Pd. Its volume there is 0.9% larger. Its gap on the k-mesh is then 0.86 eV. That gives a mean electronic permittivity of 4.37 and a static one of 6.48, with the lowest vibration at 124 cm⁻¹. That relaxation, and any run in PBEsol with phonons or Berry phases, count in this record's times, but not in its values.", "The remaining notes are on the crystal's structure and ground state.", "The magnetic order is undecided, since a last start reached a state below the one that is given, and no other orders were tried there.", "Relaxed from the opposed order's symmetrised structure, with the net moment held at 3 μB in the primitive cell, the crystal reaches a state with parallel spins that lies 5.0 meV per Pd or Ir atom below the state that is given, with a gap of about 0.5 eV.", "In its magnetic order, a distortion strains the crystal by up to 0.7% and shifts atoms by up to 0.02 Å, which is averaged out in the structure that is given.", "Without a U, the gap in r²SCAN of a compound with moments on an open d shell can be several times too narrow."]}, "run_times": {"this_property": ["r²SCAN finite-difference Γ-point phonons with their ground state (16 atoms, 192 k-points, spin-polarised): 12 min on 16 vCPUs (AMD EPYC).", "r²SCAN single point with Berry-phase polarisation, 25 runs (16 atoms, 280 k-points, spin-polarised): 19 to 82 s each on 16 vCPUs, summing to 26 min.", "HSE06 single point (16 atoms, 36 k-points, spin-polarised): 45 s on 16 vCPUs (AMD EPYC).", "HSE06 DFPT permittivity and Born charges with their ground state (16 atoms, 36 k-points, further k-points of its own for the field's response, spin-polarised): 4.5 min on 32 vCPUs (AMD EPYC).", "PBEsol+U single point, 4 runs (16 atoms, spin-polarised): from 7 s (24 k-points, light settings) to 14 s (48 k-points) on 4 vCPUs, summing to 45 s.", "PBEsol+U single point, 2 runs (16 atoms, 192 k-points, spin-polarised): 17 to 18 s each on 16 vCPUs (AMD EPYC).", "PBEsol+U search for the lowest filling of the orbitals, 2 runs (16 atoms, 12 k-points, spin-polarised, light settings): 6 to 43 s each on 4 vCPUs (Intel Xeon).", "PBEsol+U relaxation (16 atoms, 80 k-points, spin-polarised, 7 steps): 26 s on 16 vCPUs (AMD EPYC).", "PBEsol+U single point with band energies, 3 runs (16 atoms, 192 k-points, spin-polarised): from 16 s (bands at 30 k-points) to 34 s (bands at 304 k-points) on 16 vCPUs (AMD EPYC), summing to 70 s.", "PBEsol+U DFPT Γ-point phonons, permittivity and Born charges with their ground state (16 atoms, 108 k-points, further k-points of its own for the field's response, spin-polarised): 2.2 min on 16 vCPUs (AMD EPYC).", "Together these used 14 vCPU-hours."]}}